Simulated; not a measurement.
{"material": "amorphous Zr₀.₇Al₀.₃O₁.₈₅ on monolayer WS₂", "family": "amorphous insulators on monolayer channels", "design": {"channel": "WS2", "host": "Zr", "guest": "Al", "share": 0.3, "nitrogen": 0}, "what": "one periodic stack of amorphous Zr₀.₇Al₀.₃O₁.₈₅ and monolayer WS₂, with two interfaces", "formula": "Al12W12Zr28H8O78S24", "method": "A stack is periodic, with one perfect trigonal prismatic sheet of 12 formula units between the two faces of a film of the insulator. The film was melted and quenched alone by the learned potential PET-MAD, with every mass set to 25 u, and four hydrogens on each face, which extra anions balance (two H₂O in an oxide). Restraints kept it within 21 Å, the anions apart, and each hydrogen on an anion near its face. That potential, with D3's dispersion, laid the sheet on the film and set the stack's height. Then r²SCAN+rVV10 relaxed its atoms for up to about eight steps at Γ, and r²SCAN at one other k-point lined up the sheet and the film's middle by the potentials at their atoms. The insulator's edges are medians over 6 cells of the glass alone, which PET-MAD quenched and r²SCAN relaxed. They are from PBE0 with 1/ε∞ of exact exchange, in one snapshot of PET-MAD's zero-point and 300 K vibrations. The sheet is cut from the 2H crystal, as r²SCAN+rVV10 relaxes that. Its edges are the free sheet's in HSE06, each moved as spin–orbit coupling moves r²SCAN's. The code is our DFT code, but for the crystal, the spin–orbit shifts and the glass's ε∞, which are VASP's.", "check_against_measurements": {"summary": "This method failed its check, against 20 barriers for holes by photoemission on MoS₂ and WS₂ of one or more layers. A change of insulator was 1.31 eV off (root mean square), where 0.5 was allowed and predicting no change gives 1.28. The values were 1.0 eV off, and the worst, one each of TiO₂ and ZnO, 2.5 eV. Three changes of channel on silica were 0.95 eV off, against 0.57. Six conduction edges by internal photoemission were from 0.4 eV too low to 1.4 eV too high. These figures are from before hydrogen was tethered to the anions in the melt. The channel's gap, which the barrier for electrons subtracts, is unchecked, as are the density, the permittivity and the bonds.", "properties": {}}, "caveats": ["The barriers rest on the dipoles of the film's faces, which the potential and the assumed amount of hydrogen set, and the standard errors leave that out. The potential feels no long-range field, and nothing keeps a film unpolarised. So a stack's barriers are for the film's middle, between faces whose own can differ by 2 eV. An insulator that is grown on a sheet may meet it quite differently, and its screening of the sheet's gap isn't included.", "A stack has a gap if r²SCAN gives it over 0.3 eV at its one k-point. The others are averaged in, and the mean is unsound if they are the majority.", "By our own rule, a cell is partly crystallised if its cations' strongest Bragg peak is over half a perfect crystal's. Glassy ones have 0.15 to 0.4 of it, and some lie between.", "The hybrid's gaps of these glasses can miss those of real films by about 2 eV either way. Silica's is 9.9 eV against a measured 8.9 (Afanas'ev and Stesmans, 2000).", "The quick quench leaves defects in some films, such as molecules of water, or silicon with under four anions."], "against_photoemission": "This very pair wasn't compared. In the check's ZrO₂ on monolayer WS₂, the barrier for holes is 0.57 eV below one group's measured value. This design may miss by another amount.", "this_stack": {"electron_barrier_ev": 1.832, "hole_barrier_ev": 2.107, "r2scan_gap_at_one_k_point_ev": 2.466}, "mean_of_all_stacks": {"electron_barrier_ev": 1.855, "hole_barrier_ev": 2.085, "percent_with_a_gap": 100.0}, "partly_crystallised": false, "strongest_bragg_peak_of_the_cations": 0.198, "closest_pair_across_without_hydrogen": {"atoms": "S–O", "angstrom": 2.79}, "hydrogens_on_no_anion": 0, "oxygens_with_two_or_more_hydrogens": 1, "quench_ps": 14.1, "structure_from_learned_potential": {"lattice_angstrom": [[10.97, 0.0, 0.0], [-5.485, 9.5, 0.0], [0.0, 0.0, 25.725]], "sites_fractional": [["W", 0.175, 0.6637, 0.067], ["S", 0.8402, 0.3295, 0.0056], ["S", 0.8434, 0.3338, 0.1257], ["W", 0.3406, 0.9967, 0.0674], ["S", 0.0079, 0.6643, 0.0071], ["S", 0.0076, 0.6636, 0.1274], ["W", 0.1746, 0.1636, 0.0672], ["S", 0.8416, 0.8309, 0.0063], ["S", 0.8413, 0.8298, 0.1277], ["W", 0.3402, 0.4961, 0.0666], ["S", 0.0074, 0.1624, 0.0065], ["S", 0.007, 0.1643, 0.1273], ["W", 0.5066, 0.8298, 0.0673], ["S", 0.1745, 0.4977, 0.0058], ["S", 0.1738, 0.4968, 0.1274], ["W", 0.5076, 0.3307, 0.067], ["S", 0.1744, 0.9969, 0.0065], ["S", 0.1739, 0.9971, 0.128], ["W", 0.6749, 0.6635, 0.0667], ["S", 0.3403, 0.3293, 0.0062], ["S", 0.3407, 0.3306, 0.1277], ["W", 0.8405, 0.9958, 0.0674], ["S", 0.5074, 0.6643, 0.0062], ["S", 0.5073, 0.6623, 0.1268], ["W", 0.6742, 0.1639, 0.0672], ["S", 0.341, 0.8308, 0.0065], ["S", 0.3404, 0.8301, 0.1281], ["W", 0.8399, 0.4974, 0.0662], ["S", 0.5072, 0.1628, 0.0067], ["S", 0.5079, 0.1644, 0.1279], ["W", 0.0076, 0.8309, 0.0672], ["S", 0.6732, 0.4968, 0.0057], ["S", 0.6748, 0.4973, 0.1275], ["W", 0.0083, 0.331, 0.0662], ["S", 0.6738, 0.9964, 0.0068], ["S", 0.6733, 0.9959, 0.128], ["O", 0.977, 0.5178, 0.4843], ["O", 0.3347, 0.3067, 0.3523], ["O", 0.8362, 0.4194, 0.5864], ["O", 0.9342, 0.7055, 0.2501], ["O", 0.8315, 0.3181, 0.3596], ["Al", 0.7318, 0.4986, 0.6024], ["Zr", 0.418, 0.2045, 0.3933], ["O", 0.5194, 0.8106, 0.5475], ["O", 0.427, 0.8865, 0.6315], ["O", 0.8054, 0.9067, 0.4938], ["O", 0.5649, 0.8583, 0.3281], ["O", 0.8194, 0.781, 0.7005], ["O", 0.6127, 0.3729, 0.3959], ["Al", 0.4638, 0.7858, 0.6786], ["O", 0.0498, 0.1259, 0.5327], ["Zr", 0.7161, 0.2841, 0.5269], ["O", 0.7936, 0.4014, 0.7597], ["Zr", 0.9995, 0.6025, 0.2944], ["Zr", 0.9459, 0.1149, 0.4624], ["Al", 0.391, 0.6501, 0.5777], ["O", 0.0755, 0.4783, 0.6899], ["O", 0.9664, 0.4158, 0.2695], ["O", 0.7528, 0.7943, 0.378], ["O", 0.1736, 0.1953, 0.2413], ["O", 0.8133, 0.2716, 0.8671], ["Zr", 0.0324, 0.5151, 0.6202], ["O", 0.5555, 0.0673, 0.5079], ["O", 0.7373, 0.004, 0.6266], ["Zr", 0.4111, 0.9178, 0.4582], ["O", 0.3263, 0.8294, 0.3893], ["O", 0.53, 0.0857, 0.3811], ["Zr", 0.6495, 0.5751, 0.3803], ["O", 0.2518, 0.578, 0.433], ["Al", 0.1855, 0.8402, 0.5499], ["O", 0.352, 0.521, 0.5299], ["O", 0.287, 0.0212, 0.5661], ["Al", 0.6188, 0.8019, 0.4959], ["O", 0.2593, 0.7793, 0.5035], ["Al", 0.9403, 0.2872, 0.3173], ["O", 0.0763, 0.067, 0.4356], ["O", 0.3316, 0.0525, 0.4513], ["Al", 0.2361, 0.6538, 0.371], ["O", 0.3258, 0.5734, 0.3405], ["O", 0.838, 0.5955, 0.3425], ["O", 0.0911, 0.3278, 0.4592], ["O", 0.7996, 0.1484, 0.5419], ["O", 0.5876, 0.5133, 0.7407], ["O", 0.4805, 0.5298, 0.4249], ["O", 0.1415, 0.6293, 0.7936], ["Zr", 0.2594, 0.4054, 0.4009], ["O", 0.7428, 0.1976, 0.22], ["O", 0.3488, 0.2711, 0.5502], ["Zr", 0.8553, 0.285, 0.7939], ["O", 0.7733, 0.0884, 0.7599], ["Zr", 0.208, 0.0534, 0.7353], ["O", 0.857, 0.5728, 0.6627], ["Zr", 0.1526, 0.1443, 0.3142], ["O", 0.0334, 0.0696, 0.7331], ["Al", 0.2637, 0.8658, 0.6648], ["O", 0.045, 0.3659, 0.5766], ["O", 0.2974, 0.2667, 0.7616], ["O", 0.3415, 0.0572, 0.6752], ["Zr", 0.5891, 0.0071, 0.5827], ["Zr", 0.821, 0.9729, 0.696], ["Zr", 0.0964, 0.7675, 0.8203], ["O", 0.4528, 0.6411, 0.6406], ["O", 0.049, 0.3314, 0.7812], ["O", 0.0865, 0.2819, 0.3469], ["Zr", 0.7888, 0.5756, 0.7386], ["Zr", 0.406, 0.2041, 0.6143], ["Zr", 0.1506, 0.513, 0.5021], ["O", 0.6289, 0.6534, 0.5107], ["O", 0.7607, 0.8632, 0.2426], ["O", 0.7804, 0.0667, 0.4073], ["Al", 0.1994, 0.5881, 0.7379], ["O", 0.5978, 0.6116, 0.3079], ["Zr", 0.8717, 0.4848, 0.4135], ["Zr", 0.211, 0.1008, 0.5026], ["O", 0.1236, 0.7642, 0.6128], ["Zr", 0.4475, 0.4759, 0.688], ["O", 0.302, 0.5039, 0.729], ["Zr", 0.4746, 0.4464, 0.5025], ["O", 0.5526, 0.8389, 0.4405], ["O", 0.8303, 0.6782, 0.5786], ["O", 0.2237, 0.9679, 0.7979], ["O", 0.9581, 0.2011, 0.6702], ["O", 0.9579, 0.9777, 0.6279], ["O", 0.4708, 0.7379, 0.2413], ["O", 0.5613, 0.4225, 0.633], ["O", 0.2886, 0.2819, 0.6646], ["Zr", 0.6704, 0.9805, 0.2564], ["O", 0.001, 0.9521, 0.3177], ["O", 0.1088, 0.8524, 0.6999], ["Zr", 0.9521, 0.7986, 0.6439], ["O", 0.3315, 0.2846, 0.4524], ["Al", 0.7094, 0.1779, 0.3962], ["O", 0.7545, 0.2864, 0.4517], ["O", 0.0515, 0.5668, 0.3722], ["Zr", 0.9436, 0.152, 0.5927], ["O", 0.061, 0.8666, 0.5148], ["O", 0.6375, 0.4187, 0.5329], ["Al", 0.4784, 0.6745, 0.303], ["Zr", 0.3768, 0.9389, 0.3187], ["Al", 0.6684, 0.8909, 0.3858], ["O", 0.109, 0.7729, 0.8956], ["O", 0.6133, 0.8586, 0.7148], ["O", 0.8059, 0.6187, 0.4432], ["O", 0.4994, 0.0082, 0.259], ["O", 0.301, 0.0693, 0.3308], ["O", 0.218, 0.6182, 0.5791], ["O", 0.301, 0.7526, 0.7063], ["Zr", 0.8341, 0.7805, 0.2925], ["Zr", 0.1236, 0.2906, 0.7182], ["O", 0.5795, 0.1861, 0.5972], ["O", 0.2118, 0.7406, 0.3022], ["Zr", 0.8502, 0.7459, 0.5038], ["O", 0.8272, 0.112, 0.2983], ["O", 0.9033, 0.6957, 0.7961], ["H", 0.4754, 0.6906, 0.2104], ["H", 0.1119, 0.1567, 0.2118], ["H", 0.6634, 0.2118, 0.2155], ["H", 0.8235, 0.285, 0.2347], ["H", 0.0691, 0.7187, 0.9266], ["H", 0.8141, 0.2847, 0.9039], ["H", 0.3102, 0.2927, 0.7976], ["H", 0.6753, 0.0133, 0.76]]}, "structure_after_r2scan": {"lattice_angstrom": [[10.97, 0.0, 0.0], [-5.485, 9.5, 0.0], [0.0, 0.0, 25.725]], "sites_fractional": [["W", 0.1998, 0.6458, 0.0681], ["S", 0.8657, 0.3127, 0.0064], ["S", 0.8688, 0.314, 0.1274], ["W", 0.365, 0.979, 0.0677], ["S", 0.0324, 0.6457, 0.0082], ["S", 0.0324, 0.6455, 0.1292], ["W", 0.1994, 0.1455, 0.0679], ["S", 0.8659, 0.8128, 0.0072], ["S", 0.866, 0.8125, 0.1296], ["W", 0.3654, 0.4788, 0.0677], ["S", 0.0316, 0.1442, 0.007], ["S", 0.0323, 0.1464, 0.1283], ["W", 0.5315, 0.8128, 0.0684], ["S", 0.2002, 0.4803, 0.0064], ["S", 0.1992, 0.4787, 0.129], ["W", 0.5323, 0.313, 0.0676], ["S", 0.1983, 0.9788, 0.0068], ["S", 0.1994, 0.9796, 0.1294], ["W", 0.7001, 0.6463, 0.0683], ["S", 0.3653, 0.3123, 0.0067], ["S", 0.366, 0.3126, 0.1288], ["W", 0.8648, 0.9781, 0.0685], ["S", 0.5332, 0.6468, 0.0073], ["S", 0.5323, 0.645, 0.1286], ["W", 0.6991, 0.1466, 0.0678], ["S", 0.3657, 0.8124, 0.0069], ["S", 0.3646, 0.8131, 0.1292], ["W", 0.8653, 0.479, 0.0678], ["S", 0.5321, 0.1459, 0.0066], ["S", 0.5314, 0.146, 0.1283], ["W", 0.0323, 0.8133, 0.0684], ["S", 0.6993, 0.48, 0.0068], ["S", 0.6991, 0.4786, 0.1292], ["W", 0.0337, 0.3134, 0.0671], ["S", 0.6986, 0.9787, 0.0075], ["S", 0.6978, 0.9804, 0.1296], ["O", 0.9666, 0.5221, 0.4842], ["O", 0.3267, 0.3113, 0.3532], ["O", 0.8289, 0.4244, 0.586], ["O", 0.9257, 0.7073, 0.249], ["O", 0.821, 0.3217, 0.3574], ["Al", 0.7264, 0.5054, 0.6016], ["Zr", 0.4103, 0.21, 0.3941], ["O", 0.5119, 0.8182, 0.5465], ["O", 0.4204, 0.894, 0.6317], ["O", 0.7995, 0.9125, 0.4916], ["O", 0.5568, 0.8626, 0.3277], ["O", 0.8127, 0.7876, 0.6992], ["O", 0.6057, 0.3779, 0.3961], ["Al", 0.4574, 0.7936, 0.6787], ["O", 0.0413, 0.1309, 0.531], ["Zr", 0.7109, 0.2911, 0.526], ["O", 0.7881, 0.4097, 0.7571], ["Zr", 0.9933, 0.6061, 0.2934], ["Zr", 0.9397, 0.1213, 0.4602], ["Al", 0.3832, 0.6581, 0.5771], ["O", 0.0681, 0.4811, 0.6893], ["O", 0.9621, 0.4208, 0.2689], ["O", 0.7436, 0.7976, 0.3772], ["O", 0.1674, 0.2014, 0.245], ["O", 0.8041, 0.2834, 0.8647], ["Zr", 0.0241, 0.5211, 0.6203], ["O", 0.5482, 0.075, 0.5076], ["O", 0.7307, 0.0093, 0.6262], ["Zr", 0.4043, 0.9237, 0.4581], ["O", 0.3174, 0.8338, 0.3897], ["O", 0.5215, 0.0898, 0.3819], ["Zr", 0.6401, 0.5793, 0.3797], ["O", 0.2427, 0.5833, 0.433], ["Al", 0.1788, 0.8483, 0.5496], ["O", 0.3455, 0.5286, 0.5295], ["O", 0.28, 0.0288, 0.566], ["Al", 0.6127, 0.8084, 0.4954], ["O", 0.2521, 0.7865, 0.5035], ["Al", 0.9334, 0.2916, 0.3165], ["O", 0.0729, 0.0784, 0.4326], ["O", 0.3235, 0.0577, 0.4517], ["Al", 0.2273, 0.6584, 0.3709], ["O", 0.3184, 0.5786, 0.3409], ["O", 0.8287, 0.5979, 0.3414], ["O", 0.0841, 0.3338, 0.4597], ["O", 0.7904, 0.1541, 0.5422], ["O", 0.581, 0.5215, 0.7397], ["O", 0.4746, 0.5377, 0.4254], ["O", 0.1252, 0.6255, 0.7923], ["Zr", 0.2517, 0.4107, 0.4014], ["O", 0.7231, 0.2052, 0.2204], ["O", 0.3429, 0.2782, 0.5501], ["Zr", 0.854, 0.2968, 0.7918], ["O", 0.7693, 0.0983, 0.7587], ["Zr", 0.2004, 0.0548, 0.7368], ["O", 0.8527, 0.5803, 0.6615], ["Zr", 0.1413, 0.1446, 0.3171], ["O", 0.028, 0.0748, 0.7326], ["Al", 0.256, 0.8711, 0.6649], ["O", 0.0362, 0.3709, 0.5767], ["O", 0.2943, 0.2702, 0.7597], ["O", 0.3323, 0.0623, 0.6754], ["Zr", 0.5827, 0.015, 0.5824], ["Zr", 0.8143, 0.9794, 0.6957], ["Zr", 0.0849, 0.7666, 0.8203], ["O", 0.4464, 0.6501, 0.6398], ["O", 0.0453, 0.335, 0.7803], ["O", 0.0766, 0.2862, 0.3485], ["Zr", 0.7819, 0.5835, 0.7375], ["Zr", 0.3992, 0.2108, 0.6144], ["Zr", 0.1409, 0.5188, 0.5021], ["O", 0.6238, 0.661, 0.5114], ["O", 0.7518, 0.8647, 0.2419], ["O", 0.7732, 0.0714, 0.4054], ["Al", 0.1916, 0.5916, 0.7371], ["O", 0.589, 0.6157, 0.3074], ["Zr", 0.862, 0.4895, 0.4123], ["Zr", 0.2048, 0.1087, 0.5025], ["O", 0.1183, 0.7724, 0.6126], ["Zr", 0.4423, 0.4851, 0.6865], ["O", 0.2967, 0.5101, 0.7286], ["Zr", 0.4684, 0.4542, 0.5028], ["O", 0.5458, 0.8454, 0.4402], ["O", 0.8254, 0.6847, 0.5776], ["O", 0.2134, 0.9679, 0.7994], ["O", 0.9521, 0.2053, 0.6696], ["O", 0.9532, 0.9842, 0.6267], ["O", 0.4637, 0.7395, 0.24], ["O", 0.5563, 0.4303, 0.6322], ["O", 0.2827, 0.2923, 0.6624], ["Zr", 0.6648, 0.9841, 0.2556], ["O", 0.9911, 0.9511, 0.3174], ["O", 0.1004, 0.855, 0.7007], ["Zr", 0.9464, 0.8053, 0.6431], ["O", 0.3253, 0.2921, 0.4529], ["Al", 0.7018, 0.1827, 0.3953], ["O", 0.75, 0.2911, 0.4506], ["O", 0.0425, 0.5707, 0.3716], ["Zr", 0.9364, 0.157, 0.5921], ["O", 0.055, 0.875, 0.5141], ["O", 0.6326, 0.4263, 0.5324], ["Al", 0.4693, 0.6787, 0.3026], ["Zr", 0.3686, 0.9434, 0.3194], ["Al", 0.6602, 0.8946, 0.3853], ["O", 0.0873, 0.7642, 0.8958], ["O", 0.607, 0.8651, 0.7148], ["O", 0.7976, 0.6241, 0.4421], ["O", 0.4933, 0.0125, 0.26], ["O", 0.2916, 0.0723, 0.3324], ["O", 0.2092, 0.6233, 0.5787], ["O", 0.2934, 0.7577, 0.7065], ["Zr", 0.8245, 0.7803, 0.2915], ["Zr", 0.1192, 0.2946, 0.7172], ["O", 0.5722, 0.1925, 0.597], ["O", 0.2063, 0.7445, 0.3022], ["Zr", 0.8442, 0.7515, 0.5028], ["O", 0.824, 0.1168, 0.2961], ["O", 0.8944, 0.7024, 0.7956], ["H", 0.4846, 0.6945, 0.2119], ["H", 0.1114, 0.1599, 0.2143], ["H", 0.639, 0.2052, 0.2321], ["H", 0.8072, 0.2897, 0.2343], ["H", 0.0572, 0.699, 0.9243], ["H", 0.8292, 0.2781, 0.9], ["H", 0.3192, 0.3073, 0.7944], ["H", 0.6717, 0.0228, 0.7608]]}, "definitions": "The barrier for holes is the channel's valence edge less the insulator's, and that for electrons is the insulator's conduction edge less the channel's. By our own rule, the glass's valence edge passes over one filled level for every 20 anions, which in oxides usually puts it 0.2 to 0.7 eV under the highest, and with nitrogen can put it further. Its conduction edge passes over up to as many empty levels that are spread over fewer than ten atoms.", "run_times": ["r²SCAN and HSE06 on the channel in our DFT code, 2 runs (3 to 12 atoms): 22 to 28 s each on 16 vCPUs (AMD EPYC, Intel Xeon).", "melt, quench and vibrations of the glass with PET-MAD, 6 runs (114 atoms): 1,701 to 1,749 s each on 4 vCPUs (AMD EPYC).", "r²SCAN relaxation of the glass in our DFT code, 6 runs (114 atoms): 88 to 669 s each on 16 vCPUs (AMD EPYC).", "levels of the glass in our DFT code, once with HSE06 and twice with dielectric-dependent PBE0, 6 runs (114 atoms): 209 to 320 s each on 16 vCPUs (AMD EPYC).", "melt and quench of the film with PET-MAD, 16 runs (126 atoms): 695 to 2,047 s each on 4 vCPUs (AMD EPYC, Intel Xeon).", "relaxation of the sheet on the film with PET-MAD and D3, 16 runs (162 atoms): 401 to 667 s each on 4 vCPUs (AMD EPYC).", "r²SCAN+rVV10 relaxation of the stack in our DFT code, 16 runs (162 atoms): 51 to 120 s each on 16 vCPUs (AMD EPYC, Intel Xeon)."]}